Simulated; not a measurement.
{"material": "amorphous SiO₂/largely crystalline HfO₂ with an oxide layer of Sm", "family": "dipole layers between amorphous silica and largely crystalline hafnia", "design": {"dopant": "Sm", "codopant": null, "share": 50}, "added_cations_1e14_per_cm2": {"Sm": 7.26}, "method": "Learned potentials made this structure. NEP89 quenched the two films, and PET-MAD relaxed them, and then, with every mass set to 25 u, melted the middle of the stack at 5000 K, held it at 3200 K for 4.5 ps, cooled it to 1400 K in 9 ps and then to 100 K, and relaxed it. r²SCAN in our DFT code at 500 eV (PAW, Γ point, dipole correction) then relaxed it for up to 12 steps, towards 0.12 eV/Å. Atoms tagged 0 stayed where the potentials put them, and those tagged 2 moved as one body. The undoped stacks' and crystalline oxides' values were calculated beforehand in our DFT code, with the same PAW files. A threshold shift is the vacuum step of a blank, which is the same stack with a layer of HfO₂, less this stack's. The learned potential is poor for open 4f shells, so it melted Y in place of Sm, and only the DFT relaxation tells the two apart. There Sm is trivalent, with its 4f electrons held in the core, so their levels are left out of the gap.", "check_against_measurements": "This method missed its check: for six elements, differences between mean shifts were 0.32 V off, where 0.25 was allowed and predicting no change gives 0.44. That supports a large change's direction, and not its size. The other quantities are unchecked. No measured shift was compared for Sm.", "limits": "There is no silicon channel, gate metal or fixed charge, and the layer was put at the interface by hand. The potentials have no explicit long-range electrostatics. PET-MAD's energies favour large dipoles more than r²SCAN's do, so it probably exaggerates differences between layers. The slab's free faces can set its gap. The melt's height is fixed by an assumed volume for each oxide, which the added thickness mostly repeats.", "note": "This is one small glass. Its step scatters from glass to glass by 0.6 to 1.2 V, depending on the layer, so only the mean of many is a prediction. A state's shares are as our DFT code divides it among the atoms, and another division would give other shares.", "caution": "Some of these results are doubtful; see the notes after them.", "zero_of_the_shifts": "The blank only adds HfO₂ to HfO₂, which should shift nothing, yet its vacuum step lies 0.26 ± 0.05 V from that of the stack with no layer, for an unknown cause. So the zero of these shifts is unsure by about that much, and those from the blank were mostly more negative than the measured ones.", "threshold_shift_of_all_cells_V": {"mean": -0.612, "standard_error": 0.08, "cells": 127, "mean_from_the_stack_with_no_layer": -0.344}, "r2SCAN": {"vacuum_step_hafnia_less_silica_eV": 0.828, "slab_gap_eV": 3.306, "highest_filled_state_shares": {"O": 0.95, "Si": 0.0, "Hf": 0.05, "Sm": 0.0}, "lowest_empty_state_shares": {"O": 0.7, "Si": 0.25, "Hf": 0.02, "Sm": 0.02}, "threshold_shift_V": -2.505, "largest_force_left_eV_per_angstrom": 0.119, "dopants": {"Sm": {"effective_coordination_number": 5.21, "oxygen_bond_angstrom": 2.307, "share_of_its_oxygens_on_Si": 0.2, "share_of_its_oxygens_on_Hf": 0.9}}, "Si_O_Si_bridges": 45, "oxygens_on_one_Si": 6, "O_O_bonds": 0}, "structure_from_the_learned_potentials": {"cell_angstrom": [10.5, 10.5, 29.0], "elements": "O O O O Si O O Si Si Si O O Si O O O O Si Si O O O O O Si Si O Si O O O O O Si Si Si O Si Si Si Si O O O O O O Si O O O O O O O O O O Si Si Si O O Si O O Si O O O Si O O O Hf O O Hf O O O Hf O O Hf O Hf Hf O O O O Hf Hf Hf O O O Hf Hf O O O O O O O Hf Hf Hf Hf O O Hf Hf O O O O Hf O O Hf Hf O Hf O Hf O O O Hf O O O O O O Hf O O O O O Sm O O O O Sm O O Sm Sm Sm O O O O O Sm O Sm Sm", "tags": "01001011111001110110111010011010100000000111001001101010000100000110111021211212122221222112111221122222221111111222111112112112121212122222121111111111111111111111", "positions_angstrom": [[6.782, 2.084, 7.24], [9.809, 8.672, 10.292], [2.41, 1.189, 8.038], [6.141, 0.869, 5.001], [1.405, 6.495, 11.797], [6.708, 7.78, 6.269], [5.488, 5.972, 12.453], [10.186, 10.171, 10.883], [10.366, 5.374, 9.542], [6.412, 8.796, 11.429], [0.132, 2.58, 12.649], [4.824, 8.987, 5.122], [7.979, 6.825, 6.687], [5.062, 2.402, 11.707], [4.736, 5.951, 9.832], [1.006, 6.351, 10.229], [10.348, 5.186, 7.922], [2.382, 0.306, 9.437], [8.663, 7.689, 9.618], [9.706, 1.882, 7.643], [1.167, 0.259, 10.523], [1.226, 3.864, 19.126], [8.997, 6.138, 10.052], [5.014, 4.557, 7.438], [6.322, 1.406, 11.238], [10.426, 5.354, 6.307], [1.465, 5.712, 5.855], [0.902, 3.583, 11.705], [2.348, 9.273, 8.929], [2.702, 5.34, 8.133], [1.014, 5.025, 12.517], [10.083, 3.88, 5.75], [0.118, 3.941, 10.305], [9.359, 0.531, 8.477], [7.016, 2.098, 5.628], [4.957, 0.007, 5.729], [5.346, 5.989, 5.179], [6.513, 0.741, 8.097], [1.21, 9.049, 7.761], [5.143, 7.518, 5.789], [9.977, 2.309, 6.096], [7.265, 8.31, 10.151], [9.87, 10.324, 12.434], [0.752, 7.498, 12.85], [9.336, 6.486, 5.812], [7.905, 10.429, 8.116], [3.58, 0.955, 10.288], [2.366, 6.455, 7.006], [0.948, 1.643, 5.762], [6.296, 10.367, 11.722], [6.28, 1.315, 9.619], [7.331, 5.355, 6.876], [7.224, 5.988, 14.383], [8.602, 1.874, 5.288], [2.42, 3.052, 11.506], [1.222, 7.476, 7.551], [6.362, 3.542, 5.227], [3.753, 7.246, 6.652], [2.174, 0.802, 6.442], [4.506, 6.643, 11.276], [5.979, 4.816, 6.157], [10.334, 9.829, 8.036], [5.356, 10.391, 7.326], [4.13, 4.898, 8.754], [1.809, 9.721, 6.413], [4.917, 8.202, 11.209], [3.725, 2.502, 10.754], [3.577, 0.885, 5.621], [9.285, 0.768, 10.065], [7.458, 2.129, 12.159], [6.241, 6.978, 13.589], [8.545, 7.534, 8.007], [7.635, 5.526, 22.173], [6.076, 3.898, 19.46], [2.384, 6.645, 22.47], [2.257, 6.544, 20.272], [9.243, 0.431, 14.844], [9.386, 1.394, 22.471], [9.41, 1.515, 20.399], [7.633, 8.052, 21.981], [4.313, 9.947, 16.622], [4.134, 4.062, 23.57], [4.125, 2.805, 21.986], [5.884, 8.018, 23.932], [2.383, 1.396, 22.471], [3.74, 3.959, 18.013], [5.886, 6.644, 22.464], [4.133, 9.311, 23.567], [2.386, 5.211, 23.999], [0.573, 4.195, 16.056], [1.993, 1.461, 18.027], [0.631, 8.052, 21.983], [7.461, 5.643, 19.473], [2.493, 0.261, 16.409], [3.639, 7.933, 15.944], [5.887, 5.21, 23.993], [0.632, 2.802, 21.988], [7.63, 0.422, 18.914], [4.268, 2.672, 19.792], [5.885, 1.394, 22.469], [9.385, 2.767, 23.941], [2.381, 8.018, 23.939], [5.884, 10.458, 23.996], [2.385, 10.46, 23.997], [4.133, 0.279, 22.177], [7.633, 2.802, 21.985], [10.166, 7.635, 15.632], [5.699, 3.62, 17.236], [7.632, 2.331, 19.669], [0.689, 2.03, 19.596], [5.826, 10.45, 17.872], [0.559, 10.057, 16.449], [5.583, 9.246, 19.362], [0.634, 9.307, 23.568], [7.635, 9.306, 23.566], [9.385, 10.457, 23.998], [4.899, 7.164, 17.359], [4.912, 1.776, 18.047], [5.889, 6.552, 20.36], [0.456, 8.188, 17.482], [8.803, 4.061, 19.298], [7.635, 0.277, 22.179], [9.058, 1.704, 13.413], [2.063, 3.262, 17.06], [9.383, 8.015, 23.936], [0.559, 5.636, 19.821], [10.098, 2.116, 17.811], [7.636, 4.06, 23.566], [5.825, 1.56, 20.418], [9.383, 5.209, 23.995], [7.39, 2.438, 17.433], [0.635, 4.059, 23.572], [2.55, 1.667, 20.388], [5.883, 2.77, 23.937], [8.409, 3.199, 14.573], [0.635, 0.276, 22.178], [0.636, 5.524, 22.179], [2.383, 2.769, 23.943], [9.386, 6.643, 22.466], [4.126, 8.054, 21.983], [2.594, 2.052, 15.605], [4.133, 5.528, 22.178], [7.725, 7.349, 18.487], [7.058, 8.098, 12.74], [0.714, 5.901, 14.743], [2.431, 8.418, 17.68], [0.225, 6.273, 18.028], [3.993, 3.492, 9.529], [5.398, 3.629, 15.317], [7.95, 8.953, 19.892], [2.433, 9.34, 14.872], [7.15, 5.132, 17.336], [0.293, 9.298, 14.287], [9.018, 0.323, 17.084], [6.574, 3.928, 13.696], [7.164, 9.524, 16.694], [9.27, 6.481, 20.389], [9.784, 9.255, 18.632], [5.288, 7.68, 14.666], [2.56, 6.399, 15.426], [4.16, 7.591, 19.457], [3.016, 6.533, 11.811], [6.903, 7.3, 16.52], [9.069, 3.844, 16.993]]}, "structure_after_r2SCAN": {"cell_angstrom": [10.5, 10.5, 29.0], "elements": "O O O O Si O O Si Si Si O O Si O O O O Si Si O O O O O Si Si O Si O O O O O Si Si Si O Si Si Si Si O O O O O O Si O O O O O O O O O O Si Si Si O O Si O O Si O O O Si O O O Hf O O Hf O O O Hf O O Hf O Hf Hf O O O O Hf Hf Hf O O O Hf Hf O O O O O O O Hf Hf Hf Hf O O Hf Hf O O O O Hf O O Hf Hf O Hf O Hf O O O Hf O O O O O O Hf O O O O O Sm O O O O Sm O O Sm Sm Sm O O O O O Sm O Sm Sm", "tags": "01001011111001110110111010011010100000000111001001101010000100000110111021211212122221222112111221122222221111111222111112112112121212122222121111111111111111111111", "positions_angstrom": [[6.782, 2.084, 7.24], [9.854, 8.642, 10.235], [2.41, 1.189, 8.038], [6.141, 0.869, 5.001], [1.363, 6.377, 11.744], [6.708, 7.78, 6.269], [5.383, 5.881, 12.344], [10.21, 10.133, 10.869], [10.354, 5.288, 9.536], [6.402, 8.699, 11.492], [0.089, 2.542, 12.647], [4.824, 8.987, 5.122], [7.979, 6.825, 6.687], [5.076, 2.308, 11.698], [4.703, 6.001, 9.769], [1.02, 6.234, 10.157], [10.348, 5.186, 7.922], [2.404, 0.275, 9.426], [8.695, 7.639, 9.633], [9.706, 1.882, 7.643], [1.195, 0.225, 10.506], [0.943, 3.224, 19.33], [8.997, 6.076, 10.038], [5.014, 4.557, 7.438], [6.348, 1.31, 11.241], [10.426, 5.354, 6.307], [1.465, 5.712, 5.855], [0.892, 3.426, 11.612], [2.375, 9.253, 8.896], [2.702, 5.34, 8.133], [1.139, 4.853, 12.37], [10.083, 3.88, 5.75], [0.082, 3.818, 10.232], [9.359, 0.531, 8.477], [7.016, 2.098, 5.628], [4.957, 0.007, 5.729], [5.346, 5.989, 5.179], [6.513, 0.741, 8.097], [1.21, 9.049, 7.761], [5.143, 7.518, 5.789], [9.977, 2.309, 6.096], [7.322, 8.216, 10.256], [9.863, 10.255, 12.406], [0.475, 7.255, 12.699], [9.336, 6.486, 5.812], [7.905, 10.429, 8.116], [3.668, 0.877, 10.202], [2.366, 6.455, 7.006], [0.948, 1.643, 5.762], [6.312, 10.279, 11.718], [6.296, 1.288, 9.619], [7.331, 5.355, 6.876], [7.026, 5.758, 14.347], [8.602, 1.874, 5.288], [2.376, 2.819, 11.384], [1.222, 7.476, 7.551], [6.362, 3.542, 5.227], [3.753, 7.246, 6.652], [2.174, 0.802, 6.442], [4.44, 6.653, 11.229], [5.979, 4.816, 6.157], [10.334, 9.829, 8.036], [5.356, 10.391, 7.326], [4.13, 4.898, 8.754], [1.809, 9.721, 6.413], [4.904, 8.192, 11.163], [3.764, 2.416, 10.707], [3.577, 0.885, 5.621], [9.315, 0.75, 10.061], [7.495, 1.993, 12.153], [6.059, 6.793, 13.588], [8.545, 7.534, 8.007], [7.254, 4.814, 22.258], [5.725, 3.23, 19.552], [2.002, 5.933, 22.555], [1.838, 5.888, 20.344], [9.028, 0.228, 14.825], [9.004, 0.681, 22.556], [9.057, 0.811, 20.442], [7.252, 7.34, 22.066], [3.952, 9.262, 16.741], [3.752, 3.349, 23.655], [3.744, 2.092, 22.072], [5.502, 7.305, 24.018], [2.002, 0.684, 22.556], [3.389, 3.248, 18.087], [5.504, 5.931, 22.55], [3.752, 8.598, 23.653], [2.005, 4.499, 24.085], [0.408, 3.658, 16.108], [1.702, 0.704, 18.196], [0.249, 7.339, 22.069], [7.102, 5.032, 19.601], [2.138, -0.419, 16.544], [3.274, 7.32, 15.873], [5.506, 4.497, 24.078], [0.25, 2.09, 22.074], [7.247, -0.133, 18.953], [3.914, 1.984, 19.867], [5.503, 0.682, 22.555], [9.003, 2.054, 24.026], [2.0, 7.306, 24.024], [5.502, 9.746, 24.081], [2.003, 9.748, 24.082], [3.752, -0.433, 22.263], [7.252, 2.089, 22.071], [9.798, 7.012, 15.612], [5.402, 2.998, 17.334], [7.263, 1.716, 19.796], [0.378, 1.376, 19.744], [5.491, 9.808, 17.928], [0.192, 9.418, 16.483], [5.274, 8.577, 19.391], [0.252, 8.595, 23.654], [7.253, 8.594, 23.652], [9.003, 9.744, 24.083], [4.482, 6.478, 17.285], [4.659, 1.147, 18.089], [5.491, 5.852, 20.436], [0.028, 7.505, 17.475], [8.478, 3.438, 19.493], [7.253, -0.435, 22.264], [9.048, 1.575, 13.465], [1.654, 2.544, 17.205], [9.002, 7.303, 24.021], [0.161, 4.978, 19.922], [10.01, 1.68, 17.82], [7.254, 3.348, 23.651], [5.445, 0.878, 20.498], [9.002, 4.497, 24.08], [7.175, 1.918, 17.5], [0.253, 3.346, 23.658], [2.208, 0.967, 20.501], [5.502, 2.057, 24.023], [8.365, 3.086, 14.564], [0.253, -0.437, 22.263], [0.255, 4.812, 22.265], [2.001, 2.056, 24.028], [9.005, 5.93, 22.552], [3.744, 7.342, 22.069], [2.209, 1.365, 15.738], [3.752, 4.816, 22.264], [7.383, 6.74, 18.618], [6.907, 7.986, 12.855], [0.331, 5.242, 14.614], [2.004, 7.693, 17.596], [-0.257, 5.576, 18.091], [4.037, 3.499, 9.556], [5.252, 3.123, 15.386], [7.665, 8.399, 20.034], [2.12, 8.799, 14.883], [6.776, 4.557, 17.5], [-0.043, 8.848, 14.282], [8.699, -0.124, 17.119], [6.368, 3.659, 13.709], [6.848, 9.004, 16.695], [8.899, 5.859, 20.49], [9.464, 8.653, 18.641], [4.982, 7.328, 14.626], [2.27, 5.846, 15.116], [3.753, 6.924, 19.468], [2.948, 6.633, 11.753], [6.568, 6.736, 16.589], [8.852, 3.474, 17.136]]}, "notes_on_the_results": {"known_limit": "Where our DFT code holds a lanthanide's 4f shell in the core, it uses pslibrary's PAW files with an added f projector. That projector was set by agreement with VASP, so a repeat in VASP isn't wholly independent. "}, "run_times": ["melt and quench of 2 cells with the learned potential PET-MAD, 64 runs (164 atoms): 2,172 to 5,386 s each on 4 vCPUs (AMD EPYC, Intel Xeon).", "r²SCAN relaxation in our DFT code, 128 runs (164 atoms): 154 to 1,190 s each on 16 vCPUs (AMD EPYC, Intel Xeon).", "HSE06 single point in our DFT code, 4 runs (164 atoms): 457 to 624 s each on 16 vCPUs (AMD EPYC)."]}